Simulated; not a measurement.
{"title": "Ge₂H₆(g) + H* → GeH₃* + GeH₄(g), at a surface Si atom on H-covered Si(001)-2×1", "sort": "exchange with a surface group", "process": "epitaxy on Si from the vapour, or its doping, pretreatment or contamination", "equation": "Ge₂H₆(g) + H* → GeH₃* + GeH₄(g)", "surface": "H-covered Si(001)-2×1: rows of dimers, eight to a cell. Each dangling bond bears H. The site is a surface Si atom. In the equation, * marks a group on the surface.", "molecules": ["digermane"], "series": [{"series": "exchange with a surface group, as the reaction changes (crystal: Si; face: (001)-2×1; cover of the other sites: H; at a surface Si atom)", "what_changes": "the reaction", "here": "Ge₂H₆(g) + H* → GeH₃* + GeH₄(g)"}, {"series": "exchange with a surface group, as the crystal changes (reaction: Ge₂H₆(g) + H* → GeH₃* + GeH₄(g); face: (001)-2×1; cover of the other sites: H)", "what_changes": "the crystal", "here": "Si, at a surface Si atom"}, {"series": "exchange with a surface group, as the crystal changes (reaction: Ge₂H₆(g) + H* → GeH₃* + GeH₄(g); face: (001)-2×1; cover of the other sites: H; strain: that of growth on Si; at a surface Si atom)", "what_changes": "the crystal", "here": "Si"}, {"series": "exchange with a surface group, as the face changes (reaction: Ge₂H₆(g) + H* → GeH₃* + GeH₄(g); crystal: Si; cover of the other sites: H)", "what_changes": "the face", "here": "(001)-2×1, at a surface Si atom"}, {"series": "exchange with a surface group, as the site's atoms change (reaction: Ge₂H₆(g) + H* → GeH₃* + GeH₄(g); crystal: Si; face: (001)-2×1; cover of the other sites: H)", "what_changes": "the site's atoms", "here": "at a surface Si atom"}, {"series": "exchange with a surface group, as the strain changes (reaction: Ge₂H₆(g) + H* → GeH₃* + GeH₄(g); crystal: Si; face: (001)-2×1; cover of the other sites: H; at a surface Si atom)", "what_changes": "the strain", "here": "none"}, {"series": "exchange with a surface group, as a guest atom changes (reaction: Ge₂H₆(g) + H* → GeH₃* + GeH₄(g); crystal: Si; face: (001)-2×1; cover of the other sites: H; at a surface Si atom)", "what_changes": "a guest atom", "here": "none"}], "method": {"slab": "The slab has 7 atomic layers, and was built at the bulk's r²SCAN+rVV10 lattice constants. Its lowest two layers are held, as is the underside's ending of H. The top's reconstruction and cover were chosen, and weren't tested against others. For this record DFT relaxed all but the 64 held atoms of the slab's 160 (Si₁₁₂H₄₈), in a periodic cell of 15.37 by 15.37 Å at 90° (2.36 nm²) that is 30 Å high.", "dft": "Plane-wave PAW DFT in our DFT code, with a cutoff of 510 eV (around which the plane waves fade out), the single k-point (0.25, 0.25), Gaussian smearing of 0.02 eV and a dipole correction. Each gas is one molecule in a box, at the same cutoff. Structures were converged on r²SCAN+rVV10's own forces, to 0.03 eV/Å unless a doubt says otherwise, by our optimiser, in which a learned potential only chooses the next point. Each energy is then a single point with a search for lower electronic states, magnetic ones included. The values in HSE06-D3(BJ), rev-vdW-DF2, RPBE and ωB97M-V are such single points on r²SCAN+rVV10's structures, and not those methods' own minima or saddles. RPBE has no dispersion term, so can put a state that dispersion binds, as it does a large adsorbed molecule, far too high.", "search": "Paths were searched with the potential PET-MAD (PET-MAD-S 1.6, learned from r²SCAN without spin), with D3(BJ) added. From 2 choices of reacting atoms it relaxed 112 poses with the bonds half made, tried to climb from 22 of them to saddles, and drove the bonds from 10 other starts, and found 5 paths, repeats included. The choices were of these sorts: the two bonds swap partners; the molecule's Ge atom gives one of its own H atoms to the leaving group, and takes the surface's. 3 of the lowest paths were then tried in DFT. The record gives one that runs downhill from the gas if there is one, and otherwise the lowest, preferring those without side reactions. Each saddle has a negative curvature in DFT, and was followed down on both sides. A lower path, or another reaction altogether, may exist. Any barrier between the gas and the path's start wasn't searched for in DFT.", "clusters": "A value “on a cluster” is the slab's in ωB97M-V, plus the named method's less ωB97M-V's on H16Ge2Si4, which is cut from each structure around the reacting atoms, with H on its 8 cut bonds. A gas is its own cluster. Those runs are our DFT code's, all-electron and scalar-relativistic, with the functionals in x2c-TZVPPall with added diffuse functions, and with no counterpoise correction. CCSD(T) is on restricted Hartree–Fock orbitals, with a frozen core and frozen natural orbitals, in x2c-TZVPPall, and MP2 adds the step to x2c-QZVPPall with diffuse functions, without extrapolating. Whatever the cluster leaves out, such as most of a molecule's binding by dispersion, stays the hybrid's. As a test of the cut, the change from r²SCAN+rVV10 to ωB97M-V in the barrier differs by 0.05 eV between cluster and slab, or 3% of that value.", "zero_point_terms": "They are harmonic, from the vibrations of 14 atoms at and around the reacting bonds, with all the others held. Each is for r²SCAN+rVV10's own states, and needn't suit a method whose value is between others.", "warnings": "The optimiser's points go through the program's interface for dynamics, which can warn of a trajectory's energy whenever the search jumps to an unrelated structure. A real change of electronic state at a given structure shows against its single point, and is then listed as a doubt."}, "known_errors": ["This sort of step hasn't been checked against measurements. Where 17 of our saddles' energies from the gas were set against experiments, mostly for small molecules on silicon and metals, r²SCAN+rVV10 was off by 0.38 eV on average (70% of their mean size), and too low in 16. On the same structures the error was 0.30 eV (55%) in rev-vdW-DF2, 0.28 eV (51%) in RPBE.", "In 94 random steps of this kind, a second search with two to four times the tries found a path more than 0.1 eV lower, or one with no barrier, in 6, where barriers averaged 1.0 eV. Six slower ones hadn't ended, and neither search can find a mechanism that wasn't among its routes.", "On our structures, mostly of non-metals, VASP's single points repeated 133 of r²SCAN+rVV10's barriers to 0.008 eV on average (1% of their mean size), and 159 reaction energies to 0.012 eV (1%). A finer k-mesh moved such values by under 0.01 eV on average (under 1%), and by 0.17 eV at most.", "Energies are electronic ones, extrapolated to no smearing, with no zero-point, thermal or entropy terms and no spin–orbit coupling. They hold for this slab and coverage, and the slab's size wasn't varied for this case."], "doubts": ["Some of these results are doubtful; see the notes after them."], "reacting_bonds": {"site_and_mechanism": "the molecule's Ge atom gives one of its own H atoms to the leaving group, and takes the surface's", "bonds_to_form": ["Ge161–Si11", "Ge161–H159", "H166–Ge162"], "bonds_to_break": ["Ge161–Ge162", "Ge161–H166", "Si11–H159"]}, "outcome": "Two saddles were found on the path.", "values": [{"quantity": "barrier", "definition": "The energy of saddle 1 less that of the adsorbed complex. It's the path's largest rise from a minimum to a later saddle. The path itself starts 0.09 eV above the latter, and no barrier between those two was calculated.", "eV": {"r²SCAN+rVV10": 1.78, "CCSD(T) on a cluster": 1.96, "HSE06-D3(BJ)": 1.88, "rev-vdW-DF2": 1.66, "RPBE": 1.42, "ωB97M-V": 1.94}, "agreement": "The slab's 4 methods with dispersion span 0.28 eV, or 16% of r²SCAN+rVV10's value.", "zero_point_term_to_add_eV": {"r²SCAN+rVV10": -0.08}}, {"quantity": "saddle's energy from the gas", "definition": "The energy of saddle 1 less that of the reactants apart. It's negative where the saddle lies below the gas's level.", "eV": {"r²SCAN+rVV10": 1.44, "CCSD(T) on a cluster": 1.49, "HSE06-D3(BJ)": 1.34, "rev-vdW-DF2": 1.32, "RPBE": 1.8, "ωB97M-V": 1.45}, "agreement": "The slab's 4 methods with dispersion agree on the sign, and span 0.13 eV, or 9% of r²SCAN+rVV10's value. RPBE, without dispersion, has the same sign as r²SCAN+rVV10.", "zero_point_term_to_add_eV": {"r²SCAN+rVV10": -0.05}}, {"quantity": "reverse barrier", "definition": "The energy of saddle 1 less that of the path's end. It's the largest such rise on the way back from the path's end.", "eV": {"r²SCAN+rVV10": 1.73, "CCSD(T) on a cluster": 1.88, "HSE06-D3(BJ)": 1.84, "rev-vdW-DF2": 1.63, "RPBE": 1.64, "ωB97M-V": 1.82}, "agreement": "The slab's 4 methods with dispersion span 0.21 eV, or 12% of r²SCAN+rVV10's value.", "zero_point_term_to_add_eV": {"r²SCAN+rVV10": -0.06}}, {"quantity": "largest rise", "definition": "Each method's own largest rise from one state to a later one, between the reactants and the products, among the states that it calculated. In r²SCAN+rVV10 it's from the adsorbed complex to saddle 1.", "eV": {"r²SCAN+rVV10": 1.78, "CCSD(T) on a cluster": 1.96, "HSE06-D3(BJ)": 1.88, "rev-vdW-DF2": 1.66, "RPBE": 1.8, "ωB97M-V": 1.94}, "agreement": "The slab's 4 methods with dispersion span 0.28 eV, or 16% of r²SCAN+rVV10's value.", "zero_point_term_to_add_eV": {"r²SCAN+rVV10": -0.08}}, {"quantity": "adsorption energy", "definition": "The energy of the adsorbed complex less that of the reactants apart. It's negative where the gas binds, before it reacts. Only places near the reacting sites were searched.", "eV": {"r²SCAN+rVV10": -0.35, "CCSD(T) on a cluster": -0.47, "HSE06-D3(BJ)": -0.54, "rev-vdW-DF2": -0.34, "RPBE": 0.38, "ωB97M-V": -0.49}, "agreement": "The slab's 4 methods with dispersion agree on the sign, and span 0.20 eV, or 57% of r²SCAN+rVV10's value. RPBE, without dispersion, has the opposite sign to r²SCAN+rVV10.", "zero_point_term_to_add_eV": {"r²SCAN+rVV10": 0.03}}, {"quantity": "reaction energy", "definition": "The energy of the products apart less that of the reactants apart. It's negative where the step releases energy. The surface after was relaxed from this path's end, and may not be in its lowest form.", "eV": {"r²SCAN+rVV10": -0.15, "CCSD(T) on a cluster": -0.18, "HSE06-D3(BJ)": -0.26, "rev-vdW-DF2": -0.17, "RPBE": 0.03, "ωB97M-V": -0.16}, "agreement": "The slab's 4 methods with dispersion agree on the sign, and span 0.11 eV, or 73% of r²SCAN+rVV10's value.", "zero_point_term_to_add_eV": {"r²SCAN+rVV10": -0.02}}, {"quantity": "reaction energy before anything leaves", "definition": "The energy of the path's end less that of the reactants apart.", "eV": {"r²SCAN+rVV10": -0.3, "CCSD(T) on a cluster": -0.39, "HSE06-D3(BJ)": -0.49, "rev-vdW-DF2": -0.31, "RPBE": 0.16, "ωB97M-V": -0.37}, "agreement": "The slab's 4 methods with dispersion agree on the sign, and span 0.19 eV, or 63% of r²SCAN+rVV10's value. RPBE, without dispersion, has the opposite sign to r²SCAN+rVV10.", "zero_point_term_to_add_eV": {"r²SCAN+rVV10": 0.0}}, {"quantity": "desorption energy of what leaves", "definition": "The energy of the products apart less that of the path's end. It includes the surface's relaxation afterwards, and no barrier to it was searched for.", "eV": {"r²SCAN+rVV10": 0.15, "CCSD(T) on a cluster": 0.21, "HSE06-D3(BJ)": 0.23, "rev-vdW-DF2": 0.15, "RPBE": -0.12, "ωB97M-V": 0.21}, "agreement": "The slab's 4 methods with dispersion agree on the sign, and span 0.08 eV, or 53% of r²SCAN+rVV10's value. RPBE, without dispersion, has the opposite sign to r²SCAN+rVV10.", "zero_point_term_to_add_eV": {"r²SCAN+rVV10": -0.02}}], "rate_constants": {"about": "log₁₀ of rates in s⁻¹ over one saddle at one site, by harmonic transition-state theory. Each takes its method's energies, and r²SCAN+rVV10's quantum vibrations of the atoms that the zero-point terms cover, with those under 50 cm⁻¹ raised to that. The spread is that of the methods with dispersion. It isn't the whole error, since tunnelling, other paths, anharmonic motion and the other atoms' entropy are left out. None is given where a barrier is too low for the theory, or from a molecule that the method binds by under 3kT. They haven't been checked against measurements, and aren't rates of growth or etching.", "tables": [{"of": "From the gas over saddle 1. It's for a free site and an ideal gas at 1 Torr, and holds while adsorbed molecules mostly desorb again. None is given where they would mostly fill the site.", "rates": [{"celsius": 400, "log10_per_second": {"r²SCAN+rVV10": -8.4, "CCSD(T) on a cluster": -8.8, "HSE06-D3(BJ)": -7.7, "rev-vdW-DF2": -7.5, "RPBE": -11.1, "ωB97M-V": -8.5}, "spread_in_decades": 1.3}, {"celsius": 600, "log10_per_second": {"r²SCAN+rVV10": -5.8, "CCSD(T) on a cluster": -6.1, "HSE06-D3(BJ)": -5.2, "rev-vdW-DF2": -5.1, "RPBE": -7.9, "ωB97M-V": -5.8}, "spread_in_decades": 1.0}, {"celsius": 800, "log10_per_second": {"r²SCAN+rVV10": -4.1, "CCSD(T) on a cluster": -4.3, "HSE06-D3(BJ)": -3.6, "rev-vdW-DF2": -3.5, "RPBE": -5.8, "ωB97M-V": -4.2}, "spread_in_decades": 0.8}, {"celsius": 1000, "log10_per_second": {"r²SCAN+rVV10": -2.9, "CCSD(T) on a cluster": -3.1, "HSE06-D3(BJ)": -2.5, "rev-vdW-DF2": -2.4, "RPBE": -4.3, "ωB97M-V": -3.0}, "spread_in_decades": 0.7}]}, {"of": "From the adsorbed complex over saddle 1. The molecule can desorb instead, so this doesn't rank gases by how readily they react.", "rates": [{"celsius": 400, "log10_per_second": {"r²SCAN+rVV10": 0.4, "CCSD(T) on a cluster": -1.0, "HSE06-D3(BJ)": -0.4, "rev-vdW-DF2": 1.3, "RPBE": null, "ωB97M-V": -0.8}, "spread_in_decades": 2.3}, {"celsius": 600, "log10_per_second": {"r²SCAN+rVV10": 3.4, "CCSD(T) on a cluster": 2.3, "HSE06-D3(BJ)": 2.8, "rev-vdW-DF2": 4.1, "RPBE": null, "ωB97M-V": 2.4}, "spread_in_decades": 1.8}, {"celsius": 800, "log10_per_second": {"r²SCAN+rVV10": 5.2, "CCSD(T) on a cluster": 4.4, "HSE06-D3(BJ)": 4.8, "rev-vdW-DF2": 5.8, "RPBE": null, "ωB97M-V": 4.5}, "spread_in_decades": 1.4}, {"celsius": 1000, "log10_per_second": {"r²SCAN+rVV10": null, "CCSD(T) on a cluster": 5.8, "HSE06-D3(BJ)": 6.1, "rev-vdW-DF2": null, "RPBE": null, "ωB97M-V": 5.9}}]}, {"of": "Backwards from the path's end over saddle 1. The molecule can desorb instead, so this doesn't rank gases by how readily they react.", "rates": [{"celsius": 400, "log10_per_second": {"r²SCAN+rVV10": null, "CCSD(T) on a cluster": -2.1, "HSE06-D3(BJ)": -1.7, "rev-vdW-DF2": null, "RPBE": null, "ωB97M-V": -1.6}}]}]}, "notes": ["Where two minima follow each other on the path, the saddle between them wasn't located. They can differ in conformation or in bonding."], "states": {"about": "All of these are r²SCAN+rVV10's, unless a key names another method. An atom's number is its place in the cell, and a bonded neighbour is any atom within about 1.3 times the sum of the covalent radii, which at a saddle can be a mere contact. Energies count from the surface before the step, with any arriving gas far away. An imaginary wavenumber is from DFT's curvature along a direction that the optimiser's model gave, so its size is a lower limit. Stiff vibrations are the harmonic ones above 1300 cm⁻¹, of the atoms around the reacting bonds alone. Bader's charges are left out where their basins were doubtful, and on a slab with covalent bonds between like atoms, where their signs can mislead. Löwdin's are on another scale, and are too positive by the electrons that their orbitals miss, as their mean shows. A slab's gap and edges are those of the whole thin slab at its k-points, surface states and underside included, so they aren't the material's own. Those points omit Γ, so they can overstate even the slab's gap, and serve only to compare states. Where a molecule has no bound empty level, its LUMO is a state of its box. The dipole is the whole cell's, and is positive where its positive end is on top.", "in_order": [{"state": "the surface before the step", "is": "a minimum", "lengths_Å": {"Si11–H159": 1.49}, "stiff_vibrations_per_cm": [2154, 2161], "bonded_neighbours_Å": {"Si11": "H159 1.49, Si23 2.36, Si27 2.36, Si12 2.41", "H159": "Si11 1.49"}, "loewdin_charges_e": {"Si11": 0.15, "H159": -0.04, "mean of all atoms": 0.04}, "gap_eV": {"r²SCAN+rVV10": 1.98, "HSE06-D3(BJ)": 2.43}, "band_edges_from_the_vacuum_eV": {"r²SCAN+rVV10": {"highest_filled": -5.37, "lowest_empty": -3.4}, "HSE06-D3(BJ)": {"highest_filled": -5.62, "lowest_empty": -3.19}}, "dipole_e_Å": 0.21}, {"state": "the arriving gas", "is": "a molecule of Ge₂H₆", "lengths_Å": {"H166–Ge162": 3.26, "Ge161–Ge162": 2.4, "Ge161–H166": 1.52}, "stiff_vibrations_per_cm": [2136, 2141, 2145, 2146, 2155, 2156], "bonded_neighbours_Å": {"Ge161": "H168 1.52, H167 1.52, H166 1.52, Ge162 2.40", "Ge162": "H164 1.52, H165 1.52, H163 1.52, Ge161 2.40", "H166": "Ge161 1.52"}, "loewdin_charges_e": {"Ge161": 0.28, "Ge162": 0.28, "H166": -0.04, "mean of all atoms": 0.04}, "homo_lumo_gap_eV": {"r²SCAN+rVV10": 6.99, "HSE06-D3(BJ)": 7.16}}, {"state": "the adsorbed complex", "is": "a minimum off the path, the lowest that was found with the gas whole, which may lie at another site", "energy_eV": -0.35, "lengths_Å": {"H166–Ge162": 3.28, "Ge161–Ge162": 2.41, "Ge161–H166": 1.53, "Ge162–H159": 2.86, "Ge161–H154": 2.88}, "stiff_vibrations_per_cm": [2106, 2115, 2127, 2133, 2135, 2140, 2156, 2171], "bonded_neighbours_Å": {"H154": "Si10 1.49", "H159": "Si11 1.49", "Ge161": "H166 1.53, H167 1.53, H168 1.53, Ge162 2.41", "Ge162": "H164 1.53, H165 1.53, H163 1.53, Ge161 2.41", "H166": "Ge161 1.53"}, "loewdin_charges_e": {"H154": -0.07, "H159": -0.07, "Ge161": 0.25, "Ge162": 0.25, "H166": -0.03, "mean of all atoms": 0.04}, "gap_eV": {"r²SCAN+rVV10": 1.97, "HSE06-D3(BJ)": 2.43}, "dipole_e_Å": 0.21}, {"state": "the path's start", "is": "a minimum", "energy_eV": -0.26, "lengths_Å": {"Ge161–Si11": 4.9, "Ge161–H159": 4.01, "H166–Ge162": 3.24, "Ge161–Ge162": 2.4, "Ge161–H166": 1.53, "Si11–H159": 1.49}}, {"state": "saddle 1", "is": "a saddle", "energy_eV": 1.44, "lengths_Å": {"Ge161–Si11": 3.94, "Ge161–H159": 3.11, "H166–Ge162": 1.85, "Ge161–Ge162": 2.5, "Ge161–H166": 1.72, "Si11–H159": 1.49}, "angles_deg": {"Ge162–Ge161–Si11": 140, "H166–Ge161–Si11": 166, "H159–Si11–Ge161": 47, "Ge162–Ge161–H159": 153, "H166–Ge161–H159": 146, "Si11–H159–Ge161": 113, "Ge161–Ge162–H166": 43, "Ge161–H166–Ge162": 89}, "imaginary_wavenumber_per_cm": 368, "stiff_vibrations_per_cm": [1525, 2031, 2059, 2081, 2117, 2153, 2163, 2177], "bonded_neighbours_Å": {"Si11": "H159 1.49, Si27 2.36, Si23 2.36, Si12 2.41", "H159": "Si11 1.49", "Ge161": "H168 1.54, H167 1.54, H166 1.72, Ge162 2.50", "Ge162": "H165 1.52, H163 1.53, H164 1.53, H166 1.85, Ge161 2.50", "H166": "Ge161 1.72, Ge162 1.85"}, "loewdin_charges_e": {"Si11": 0.15, "H159": -0.05, "Ge161": -0.01, "Ge162": 0.44, "H166": 0.05, "mean of all atoms": 0.04}, "gap_eV": {"r²SCAN+rVV10": 1.97, "HSE06-D3(BJ)": 2.42}, "dipole_e_Å": 0.28}, {"state": "intermediate 1", "is": "a minimum", "energy_eV": 1.1, "lengths_Å": {"Ge161–Si11": 2.67, "Ge161–H159": 1.9, "H166–Ge162": 1.53, "Ge161–Ge162": 3.48, "Ge161–H166": 2.52, "Si11–H159": 1.57}}, {"state": "intermediate 2", "is": "a minimum", "energy_eV": 1.09, "lengths_Å": {"Ge161–Si11": 2.59, "Ge161–H159": 1.82, "H166–Ge162": 1.52, "Ge161–Ge162": 4.87, "Ge161–H166": 3.49, "Si11–H159": 1.61}}, {"state": "saddle 2", "is": "a saddle", "energy_eV": 1.15, "lengths_Å": {"Ge161–Si11": 2.44, "Ge161–H159": 1.72, "H166–Ge162": 1.52, "Ge161–Ge162": 5.56, "Ge161–H166": 4.23, "Si11–H159": 1.76}, "angles_deg": {"Ge162–Ge161–Si11": 109, "H166–Ge161–Si11": 114, "H159–Si11–Ge161": 45, "Ge162–Ge161–H159": 148, "H166–Ge161–H159": 156, "Si11–H159–Ge161": 89, "Ge161–Ge162–H166": 25, "Ge161–H166–Ge162": 146}, "imaginary_wavenumber_per_cm": 173, "stiff_vibrations_per_cm": [1487, 2007, 2038, 2152, 2162, 2163, 2167, 2170], "bonded_neighbours_Å": {"Si11": "H159 1.76, Si23 2.35, Si27 2.37, Si12 2.43, Ge161 2.44", "H159": "Ge161 1.72, Si11 1.76", "Ge161": "H167 1.55, H168 1.55, H159 1.72, Si11 2.44", "Ge162": "H165 1.52, H166 1.52, H163 1.52, H164 1.52", "H166": "Ge162 1.52"}, "loewdin_charges_e": {"Si11": 0.18, "H159": 0.03, "Ge161": 0.04, "Ge162": 0.38, "H166": -0.04, "mean of all atoms": 0.04}, "gap_eV": {"r²SCAN+rVV10": 1.93, "HSE06-D3(BJ)": 2.37}, "dipole_e_Å": 0.18}, {"state": "the path's end", "is": "a minimum", "energy_eV": -0.3, "lengths_Å": {"Ge161–Si11": 2.37, "Ge161–H159": 1.53, "H166–Ge162": 1.52, "Ge161–Ge162": 6.12, "Ge161–H166": 4.77, "Si11–H159": 3.24}, "stiff_vibrations_per_cm": [2118, 2131, 2134, 2152, 2153, 2163, 2168, 2171], "bonded_neighbours_Å": {"Si11": "Si27 2.36, Si23 2.36, Si12 2.41, Ge161 2.37", "H159": "Ge161 1.53", "Ge161": "H159 1.53, H167 1.53, H168 1.53, Si11 2.37", "Ge162": "H165 1.52, H166 1.52, H163 1.52, H164 1.52", "H166": "Ge162 1.52"}, "loewdin_charges_e": {"Si11": 0.04, "H159": -0.04, "Ge161": 0.25, "Ge162": 0.38, "H166": -0.04, "mean of all atoms": 0.04}, "gap_eV": {"r²SCAN+rVV10": 1.97, "HSE06-D3(BJ)": 2.43}, "dipole_e_Å": 0.22}, {"state": "the surface after the step", "is": "a minimum", "lengths_Å": {"Ge161–Si11": 2.37, "Ge161–H159": 1.53, "Si11–H159": 3.24}, "stiff_vibrations_per_cm": [2118, 2132, 2133, 2152], "bonded_neighbours_Å": {"Si11": "Si27 2.36, Si23 2.36, Si12 2.41, Ge161 2.37", "H159": "Ge161 1.53", "Ge161": "H168 1.53, H167 1.53, H159 1.53, Si11 2.37"}, "loewdin_charges_e": {"Si11": 0.04, "H159": -0.04, "Ge161": 0.25, "mean of all atoms": 0.04}, "gap_eV": {"r²SCAN+rVV10": 1.97, "HSE06-D3(BJ)": 2.43}, "band_edges_from_the_vacuum_eV": {"r²SCAN+rVV10": {"highest_filled": -5.38, "lowest_empty": -3.4}, "HSE06-D3(BJ)": {"highest_filled": -5.63, "lowest_empty": -3.2}}, "dipole_e_Å": 0.2}, {"state": "the leaving gas", "is": "a molecule of GeH₄", "lengths_Å": {"H166–Ge162": 1.52}, "stiff_vibrations_per_cm": [2163, 2174, 2175, 2176], "bonded_neighbours_Å": {"Ge162": "H164 1.52, H165 1.52, H166 1.52, H163 1.52", "H166": "Ge162 1.52"}, "loewdin_charges_e": {"Ge162": 0.39, "H166": -0.04, "mean of all atoms": 0.04}, "homo_lumo_gap_eV": {"r²SCAN+rVV10": 8.5, "HSE06-D3(BJ)": 8.66}}]}, "structures": {"about": "Positions in Å of the reacting groups and the atoms that hold them, with the vacuum along +z. The slab is periodic in its plane, so two bonded atoms may be printed a cell apart. The minima and saddles are r²SCAN+rVV10's.", "the path's start": "Si11 8.40 7.69 14.99; Si12 10.81 7.69 14.99; Si23 7.80 5.77 13.76; Si27 7.80 9.61 13.77; H159 7.86 7.69 16.38; Ge161 9.19 4.90 18.94; Ge162 9.86 2.60 18.81; H163 9.15 1.80 19.90; H164 9.51 1.97 17.46; H165 11.36 2.47 19.02; H166 9.73 5.50 20.23; H167 9.73 5.70 17.75; H168 7.67 5.02 18.94", "saddle 1": "Si11 8.41 7.69 14.99; Si12 10.82 7.69 14.99; Si23 7.80 5.76 13.78; Si27 7.80 9.61 13.76; H159 7.86 7.73 16.38; Ge161 9.29 5.73 18.29; Ge162 9.96 3.44 19.03; H163 9.40 2.73 20.26; H164 9.55 2.61 17.81; H165 11.47 3.59 19.16; H166 9.28 4.96 19.83; H167 10.10 6.78 19.09; H168 7.82 6.01 18.66", "saddle 2": "Si11 8.38 7.67 14.98; Si12 10.81 7.71 14.99; Si23 7.78 5.75 13.75; Si27 7.80 9.61 13.74; H159 7.01 8.07 16.01; Ge161 7.69 7.10 17.25; Ge162 10.07 2.29 18.70; H163 9.45 1.46 19.82; H164 9.53 1.81 17.36; H165 11.58 2.12 18.72; H166 9.71 3.75 18.89; H167 7.44 8.33 18.14; H168 6.33 6.36 17.19", "the path's end": "Si11 8.40 7.69 14.99; Si12 10.81 7.69 14.98; Si23 7.80 5.77 13.76; Si27 7.80 9.61 13.76; H159 6.07 7.91 17.23; Ge161 7.59 7.72 17.22; Ge162 10.06 2.33 18.74; H163 9.42 1.54 19.86; H164 9.52 1.84 17.40; H165 11.57 2.14 18.77; H166 9.73 3.81 18.89; H167 8.22 8.88 17.99; H168 7.92 6.42 17.94"}, "notes_on_the_results": {"doubts": ["Another proposed path, which might be lower, came to nothing in DFT. The path has a hump, at which no saddle was found."]}, "run_times": ["relaxations with the learned potential PET-MAD and D3(BJ) (160 atoms): 26 s on 8 vCPUs (AMD EPYC).", "search for the step's paths with the learned potential PET-MAD and D3(BJ) (168 atoms): 4,365 s on 16 vCPUs (AMD EPYC).", "r²SCAN+rVV10 relaxation in our DFT code, with the learned potential PET-MAD choosing the steps, 5 runs (160 to 168 atoms): 70 to 114 s each on 16 vCPUs (AMD EPYC, Intel Xeon).", "r²SCAN+rVV10 single point in our DFT code, with a search for lower electronic states, 11 runs (160 to 168 atoms): 116 to 175 s each on 16 vCPUs (AMD EPYC).", "r²SCAN+rVV10 relaxation of a molecule in our DFT code, with the learned potential PET-MAD choosing the steps, 2 runs (5 to 8 atoms): 21 to 25 s each on 8 vCPUs (AMD EPYC, Intel Xeon).", "r²SCAN+rVV10 single point of a molecule in our DFT code, with a search for lower electronic states, 2 runs (5 to 8 atoms): 20 to 30 s each on 8 vCPUs (AMD EPYC).", "r²SCAN+rVV10 search for saddles and their ends in our DFT code, with the learned potential PET-MAD choosing the steps (168 atoms): 4,926 s on 16 vCPUs (AMD EPYC).", "rev-vdW-DF2 single point of a molecule in our DFT code, with a search for lower electronic states, 2 runs (5 to 8 atoms): 14 to 23 s each on 8 vCPUs (AMD EPYC).", "RPBE single point of a molecule in our DFT code, with a search for lower electronic states, 2 runs (5 to 8 atoms): 6 to 12 s each on 8 vCPUs (AMD EPYC).", "HSE06-D3(BJ) single point of a molecule in our DFT code, with a search for lower electronic states, 2 runs (5 to 8 atoms): 18 to 27 s each on 8 vCPUs (AMD EPYC, Intel Xeon).", "ωB97M-V single point of a molecule in our DFT code, with a search for lower electronic states, 2 runs (5 to 8 atoms): 39 to 48 s each on 8 vCPUs (AMD EPYC).", "rev-vdW-DF2 single point in our DFT code, with a search for lower electronic states (160 atoms): 88 s on 16 vCPUs (AMD EPYC).", "RPBE single point in our DFT code, with a search for lower electronic states (160 atoms): 75 s on 16 vCPUs (AMD EPYC).", "HSE06-D3(BJ) single point in our DFT code, with a search for lower electronic states (160 atoms): 23 s on one H200.", "ωB97M-V single point in our DFT code, with a search for lower electronic states (160 atoms): 132 s on one H200.", "rev-vdW-DF2 single points on 5 structures in our DFT code, with a search for lower electronic states (168 atoms): 591 s on 16 vCPUs (AMD EPYC).", "RPBE single points on 5 structures in our DFT code, with a search for lower electronic states (168 atoms): 427 s on 16 vCPUs (AMD EPYC).", "HSE06-D3(BJ) single points on 5 structures in our DFT code, with a search for lower electronic states (168 atoms): 117 s on one H200.", "ωB97M-V single points on 5 structures in our DFT code, with a search for lower electronic states (168 atoms): 411 s on one H200.", "r²SCAN+rVV10 force constants by finite differences in our DFT code, 6 runs (160 to 168 atoms): 543 to 1,727 s each on 16 vCPUs (AMD EPYC, Intel Xeon).", "r²SCAN+rVV10 force constants by finite differences in our DFT code, 2 runs (5 to 8 atoms): 106 to 107 s each on 8 vCPUs (AMD EPYC, Intel Xeon).", "single points of a molecule or a capped cluster in HSE06-D3(BJ), ωB97M-V, r²SCAN+rVV10, in a triple-zeta basis, in our DFT code, 8 runs (5 to 22 atoms): 7 to 19 s each on 8 vCPUs (AMD EPYC).", "CCSD(T) of a molecule or a capped cluster in a triple-zeta basis, with MP2 in a quadruple-zeta one, in our DFT code, 3 runs (5 to 14 atoms): 8 to 67 s each on 8 vCPUs (AMD EPYC).", "CCSD(T) of a molecule or a capped cluster in a triple-zeta basis, with MP2 in a quadruple-zeta one, in our DFT code, 5 runs (17 to 22 atoms): 52 to 130 s each on 16 vCPUs (AMD EPYC)."]}